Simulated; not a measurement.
{"series": "Co in place of Pt at the dislocations of Pt", "what_changes": "the dislocation", "about": "These values are gathered from the members' own records, and the series may have further members that aren't given here. A pair of members is compared in the methods that have both. The methods disagree on it if two put it in opposite orders, each by more than any stated margin, and it's otherwise too close to tell if one is within that margin. Signs are counted likewise. A percentage is null where the mean size is within the margin. Agreement between methods doesn't show that they're right.", "quantities": [{"quantity": "the binding energy at the best place found, in eV (positive for attraction)", "methods_and_checks": ["Plane-wave PAW DFT, on periodic arrays of dislocations 1 to 4 nm apart. PBEsol relaxed the structures, or RPBE those of Fe, Co and Ni, and the other methods are single points. This kind of calculation narrowly missed its check against measurements. r²SCAN gave 9 of 13 bindings within a factor of 1.5 (median error 18%), while H in Al, N in Fe, O in Ta and Ag in Al were 36 to 70% too weak. Differences between like cases had 13 of 16 signs right, but a median error of 53%, where 50% was allowed. That covers only the hosts Al, Fe, Ni, Cu, Ag, Ta and W."], "members": [{"member": "1/2⟨110⟩ edge dislocation", "note": "Its record lists doubts.", "PBEsol": 0.01, "r²SCAN": -0.04, "RPBE": -0.01}, {"member": "1/2⟨110⟩ 60° dislocation", "note": "Its record lists doubts.", "PBEsol": 0.05, "r²SCAN": 0.02, "RPBE": 0.03}], "agreement": {"margin": 0.03, "all methods": {"on_each_member's_sign": {"agree": 0, "disagree": 0, "too_close_to_tell": 2}, "on_each_pair's_order": {"agree": 1, "disagree": 0}}, "r²SCAN against PBEsol": {"on_each_member's_sign": {"agree": 0, "disagree": 0, "too_close_to_tell": 2}, "on_each_pair's_order": {"agree": 1, "disagree": 0}, "mean_difference": -0.04, "mean_absolute_difference_as_percent_of_the_mean_size": 133.3, "mean_absolute_difference_in_changes_between_members_as_percent_of_their_mean_size": 50.0}, "RPBE against PBEsol": {"on_each_member's_sign": {"agree": 0, "disagree": 0, "too_close_to_tell": 2}, "on_each_pair's_order": {"agree": 1, "disagree": 0}, "mean_difference": -0.02, "mean_absolute_difference_as_percent_of_the_mean_size": 66.7, "mean_absolute_difference_in_changes_between_members_as_percent_of_their_mean_size": 0.0}}}]}